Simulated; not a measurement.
{"formula": "Y4MgRu2Zn", "space_group": "R-3m", "property": "plasma frequency and Fermi velocity", "method": {"name": "r²SCAN", "program": "The DFT code and BoltzTraP2 26.3.1", "known_error": "In our tests on 28 metals, its plasma frequencies missed the measured ones by 13% in the median and were mostly too high, most of all in the magnets Fe and FeSn, at 1.7 and 2.6 times the measured."}, "notes": ["BoltzTraP2 interpolated the bands from 132 irreducible k-points. The sums over the Fermi surface are at 300 K, without spin–orbit coupling. The plasma frequency is Drude's, unscreened. All electrons are taken to have one mean free path λ, which isn't calculated. Correlations that make electrons heavier are left out."], "values": {"plasma_frequency_eV": 4.03, "rms_fermi_velocity_1e5_m_per_s": 4.95, "resistivity_times_mean_free_path_1e-16_ohm_m2": 15.3, "lowest_plasma_frequency_eV": 3.87, "highest_plasma_frequency_eV": 4.1, "resistivity_times_mean_free_path_along_best_axis_1e-16_ohm_m2": 14.7, "resistivity_times_mean_free_path_along_worst_axis_1e-16_ohm_m2": 16.5}, "structure": {"cell": {"a": 4.957, "c": 24.353}, "sites": [["Y", "6c", 0, 0, 0.1275], ["Y", "6c", 0, 0, 0.3778], ["Mg", "3a", 0, 0, 0], ["Ru", "6c", 0, 0, 0.2517], ["Zn", "3b", 0, 0, 0.5]], "relaxed_in": "r²SCAN", "starting_structure": "a calculated one from the Alexandria database"}, "ground_state": {"method": "r²SCAN", "program": "dft", "energy_above_hull_meV_per_atom": 61, "magnetic_order": "none"}, "notes_on_the_results": {"notes": ["The plasma frequency is 4.10 eV in the ab plane and 3.87 along c, with a root mean square of 4.03. On their own k-mesh, these sums have 0.55 states per eV and atom at the Fermi level.", "The resistivity times λ is 14.7 × 10⁻¹⁶ Ω m² in the ab plane and 16.5 along c, with a harmonic mean of 15.3."]}, "run_times": {"this_property": ["r²SCAN single point with band energies, 2 runs (8 atoms, 256 k-points): 14 s (bands at 58 k-points) and 22 s (bands at 132 k-points) on 4 vCPUs (AMD EPYC).", "r²SCAN single point with band energies (8 atoms, 256 k-points, bands at 320 k-points): 10 s on 16 vCPUs (AMD EPYC).", "BoltzTraP2, band interpolation and Boltzmann transport, 2 runs (8 atoms, 4 bands): 4 s (58 irreducible k-points) and 5 s (132 irreducible k-points) on 4 vCPUs (AMD EPYC).", "Together these used 5.7 vCPU-minutes."]}}